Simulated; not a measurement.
{"formula": "BaPdF4", "space_group": "Fddd", "property": "electric field gradients and quadrupole couplings", "method": {"name": "r²SCAN", "program": "dft", "known_error": "In our tests on 74 crystals, 83 quadrupole couplings of various elements lay typically 10% from the measured ones, and within 25% four times in five, though small ones can be far off."}, "notes": ["The gradients are for atoms at rest. Vzz is the tensor's principal value of largest size. A coupling is the size of eQVzz/h, for the isotope's tabulated quadrupole moment Q (Stone, IAEA, INDC(NDS)-0833, 2021).", "The remaining notes are on the crystal's structure and ground state.", "In our tests on compounds of Rh, Ir, Pd, Pt or Au with oxygen or a halogen, the gap in r²SCAN was typically 30 to 50% narrower than HSE06's, which may itself be too wide."], "caution": "The crystal's structure or ground state is in some doubt; see the notes after the results.", "structure": {"origin_choice": 2, "cell": {"a": 7.407, "b": 9.3, "c": 11.935}, "sites": [["Ba", "8a", 0.125, 0.125, 0.125], ["Pd", "8b", 0.125, 0.125, 0.625], ["F", "32h", 0.07, 0.354, 0.9904]], "relaxed_in": "r²SCAN", "starting_structure": "a calculated one from the Alexandria database"}, "values": {"sites": {"Ba": {"Vzz_1e21_V_per_m2": -7.97, "asymmetry": 0.0, "Vzz_axis": "along a", "isotope": "137Ba", "quadrupole_coupling_size_MHz": 45.5, "highest_NQR_line_MHz": 22.8}, "Pd": {"Vzz_1e21_V_per_m2": null}, "F": {"Vzz_1e21_V_per_m2": 13.2, "asymmetry": 0.07}}}, "ground_state": {"method": "r²SCAN", "program": "dft", "energy_above_hull_meV_per_atom": 75, "magnetic_order": "none"}, "notes_on_the_results": {"notes": ["In 10²¹ V/m², Vzz comes out as −36.6 (asymmetry 0.04) at Pd. That isn't given as a value, since it's what is left of large parts that cancel, on which our codes have disagreed.", "The remaining notes are on the crystal's structure and ground state.", "The crystal lies 75 meV per atom above another structure of this formula, one from the Materials Project in space group I4/mcm."]}, "run_times": {"this_property": ["r²SCAN single point with electric field gradients (12 atoms, 192 k-points): 11 s on 4 vCPUs (AMD EPYC)."]}}